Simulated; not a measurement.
{"formula": "Cs4RbBr5", "space_group": "Immm", "property": "Bader charges", "method": {"name": "r²SCAN+rVV10, with Bader's analysis of the density", "program": "our DFT code", "known_error": "In our tests on over 100 crystals, our DFT code's and VASP's mean charges of an element differed by 0.01 e in the median, and by about 0.3 e at most, in perchlorates, where our DFT code's match a calculation with all the electrons."}, "notes": ["A Bader charge is not an oxidation state: in a salt it's usually smaller, and in an alloy it also counts how the atoms share the space.", "Our own script averages the atoms' charges, and gives any maximum of the density on a bond between two like atoms of a non-metal or metalloid to those atoms.", "The remaining notes are on the crystal's structure and ground state.", "The gap of a halide in r²SCAN+rVV10 is typically 25 to 35% too narrow, by our tests."], "structure": {"cell": {"a": 5.04, "b": 7.158, "c": 25.332}, "sites": [["Cs", "4i", 0, 0, 0.1964], ["Cs", "4i", 0, 0, 0.4002], ["Rb", "2a", 0, 0, 0], ["Br", "2d", 0.5, 0, 0.5], ["Br", "4j", 0.5, 0, 0.0933], ["Br", "4j", 0.5, 0, 0.2979]], "relaxed_in": "r²SCAN+rVV10", "starting_structure": "a calculated one from the Alexandria database"}, "values": {"mean_charges_e": {"Cs": 0.83, "Rb": 0.85, "Br": -0.84}, "mean_basin_volumes_Å3": {"Cs": 40.7, "Rb": 30.9, "Br": 48.7}}, "ground_state": {"method": "r²SCAN+rVV10", "program": "our DFT code", "energy_above_hull_meV_per_atom": 38, "magnetic_order": "none"}, "notes_on_the_results": {"notes": ["The basins leave out 4% of the cell, where the density is under 0.001 electrons per bohr³."]}, "run_times": {"this_property": ["Our DFT code, r²SCAN+rVV10 single point with Bader charges (10 atoms, 96 k-points): 39 s on 4 vCPUs (Intel Xeon)."]}}